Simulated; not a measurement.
{"formula": "Li2Se", "space_group": "Fm-3m", "property": "spin–orbit splittings at the band edges", "method": {"name": "r²SCAN with spin–orbit coupling", "program": "dft", "known_error": "In our tests on 11 semiconductors with no atom heavier than tellurium, r²SCAN's split-off energies were typically 5% under the measured ones (in Carrier and Wei, arXiv:cond-mat/0403409), while its gaps are usually too narrow, and its spin splittings have had only one test against measurement (Sakano et al., arXiv:1205.3005)."}, "notes": ["The bands, and so the gap, were made self-consistent with spin–orbit coupling, with no atom moved.", "The crystal has an inversion, which with time reversal keeps every level twofold, so no band's spins are split.", "The remaining notes are on the crystal's structure and ground state.", "The gap in r²SCAN is typically 20 to 30% too narrow, by our tests."], "caution": "The crystal's structure or ground state is in some doubt; see the notes after the results.", "values": {"r²SCAN_gap_without_the_coupling_eV": 3.48, "r²SCAN_gap_with_the_coupling_eV": 3.35, "valence_top_at": "Γ", "conduction_bottom_at": "X", "valence_split_off_energy_eV": 0.38, "valence_spin_splitting_meV": 0, "valence_spin_splitting_coefficient_α_eV_Å": 0, "conduction_spin_splitting_meV": 0, "conduction_spin_splitting_coefficient_α_eV_Å": 0}, "structure": {"cell": {"a": 5.985}, "sites": [["Li", "8c", 0.25, 0.25, 0.25], ["Se", "4a", 0, 0, 0]], "relaxed_in": "r²SCAN", "starting_structure": "a measured one from the Crystallography Open Database"}, "ground_state": {"method": "r²SCAN", "program": "dft", "energy_above_hull_meV_per_atom": 0, "magnetic_order": "none"}, "notes_on_the_results": {"notes": ["Without the coupling, the valence edge at Γ is a threefold level. With it, the edge there is fourfold, counting spins, and a twofold level lies 380 meV lower, which is the split-off energy.", "Without the coupling, the conduction edge isn't a threefold level that lies clear of the other bands, so it gets no split-off energy.", "The remaining notes are on the crystal's structure and ground state.", "Learned potentials relaxed some other structures of this formula and put them higher, and DFT didn't calculate them, so one may still be lower."]}, "run_times": {"this_property": ["r²SCAN+SOC single point with band energies (3 atoms, 6×6×6 k-mesh, with a search for the band edges over many further k-points): 6 s on 4 vCPUs (AMD EPYC)."]}}